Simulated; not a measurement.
{"material": "amorphous Hf₅₂Lu₃₅Al₁₃ oxide", "family": "amorphous high-κ oxides", "design": {"base": "Hf", "second": "Al", "second_percent": 13, "third": "Lu", "third_percent": 35, "fourth": null, "fourth_percent": 0, "nitrogen": 0}, "nominal_atomic_percent": {"Al": 4.71, "Hf": 18.84, "Lu": 12.68, "O": 63.77}, "method": "One cell of this glass, which learned potentials quenched from the melt and DFT then relaxed. One cell's values scatter about the glass's. Springs kept the hot anions from pairing. So fast a quench leaves more disorder than a real glass has, and the composition may really crystallise or unmix. VASP then calculated the cells in r²SCAN+rVV10 at one k-point, without spin. A cell counts as relaxed if no force is over 0.15 eV/Å. A learned potential proposes how the ions follow a strain or a field, and directions in which it slides are pinned. That can leave one cell's modulus a fifth too high. The moduli are Voigt's averages, an upper bound. Neighbours are counted within 1.32 times the cation's usual distance to its three nearest anions, and their means are over the cations. The mean bond length averages each kind of bond's median. The formation energy is from the elements' crystals and molecules, whose runs had their own cutoff and k-meshes, with no correction. The electrons' responses are plain r²SCAN's. The spectrum is of independent electrons on a finer mesh, with the empty bands raised by HSE06's shift. Tauc's line is fitted where α is 30,000 to 200,000 per cm, and no gap is given where it ends well below the cells' lowest transitions. The index is at 633 nm, from ε∞ in a finite field, with that spectrum's dispersion.", "check_against_measurements": {"summary": "Against measurements on dense films and bulk glasses of oxides and oxynitrides, this method's mean error, and its root-mean-square error in a change, were: density 1% low and 5% (45 cases); Young's modulus 18% low and 21% (29 cases); index 1% high and 3% (34 cases); dielectric constant κ 3% low and 37% (76 cases); Tauc gap 13% low and 23% (31 cases, and 1 with no value). Over amorphous materials of all sorts, they were 1% high and 2% for 50 bond lengths, and 1% high and 13% for 53 coordination numbers. No formation energy or thermal conductivity was compared.", "properties": {"density": {"bar": "met", "least_change_taken_as_resolved": "12%"}, "Young's modulus": {"bar": "missed, with an error in a change of 21% (23% among films), against a bar of 11% and 64% for predicting no change", "least_change_taken_as_resolved": "26%"}, "refractive index": {"bar": "missed, with an error in a change of 4.1% among films, against a bar of 3.5% and 19% for predicting no change", "least_change_taken_as_resolved": "7%"}, "dielectric constant κ": {"bar": "missed, with an error in a change of 37% (45% among films), against a bar of 15% and 90% for predicting no change", "least_change_taken_as_resolved": "57%"}, "Tauc gap": {"bar": "missed, with an error in a change of 23%, against a bar of 9% and 39% for predicting no change", "least_change_taken_as_resolved": "26%"}, "mean bond length": {"bar": "missed, with an error in a change of 2.7% among films, against a bar of 2% and 22% for predicting no change", "least_change_taken_as_resolved": "4%"}, "mean coordination number": {"bar": "missed, with an error in a change of 13% (15% among films), against a bar of 10% and 69% for predicting no change", "least_change_taken_as_resolved": "17%"}}}, "atoms_in_the_cell": {"Al": 5, "Hf": 19, "Lu": 13, "O": 65}, "density_g_per_cm3": 8.661, "youngs_modulus_gpa": 142.561, "mean_coordination": 5.946, "mean_bond_length_angstrom": 2.111, "formation_energy_ev_per_atom": -3.678, "static_dielectric_constant": 14.181, "refractive_index": 1.994, "tauc_gap_ev": 5.405, "bulk_modulus_gpa": 113.658, "shear_modulus_gpa": 55.215, "electronic_dielectric_constant": 3.871, "hse06_gap_between_levels_at_gamma_ev": 5.178, "failures": [], "structure_from_the_learned_potential": {"cubic_cell_side_angstrom": 10.998, "positions_angstrom": {"Al": [[5.213, 8.621, 2.304], [10.008, 1.667, 10.038], [9.412, 10.027, 2.451], [1.068, 4.761, 3.076], [9.992, 7.91, 0.863]], "Hf": [[1.003, 10.708, 10.22], [0.837, 1.624, 2.101], [3.976, 5.102, 3.389], [8.191, 8.49, 6.669], [7.264, 6.689, 10.882], [9.964, 5.92, 9.086], [4.433, 4.447, 10.677], [10.761, 10.678, 7.079], [5.207, 6.092, 7.955], [4.516, 8.374, 10.559], [1.761, 6.301, 0.248], [8.163, 9.742, 10.063], [10.126, 3.028, 7.33], [7.913, 5.407, 6.212], [7.134, 6.871, 3.375], [10.766, 7.621, 4.723], [3.963, 0.407, 1.912], [3.381, 8.125, 4.65], [7.625, 3.425, 9.552]], "Lu": [[1.474, 9.202, 2.038], [6.063, 2.898, 2.199], [4.969, 1.463, 9.766], [3.046, 10.737, 7.416], [9.358, 4.351, 1.378], [1.741, 5.22, 6.009], [7.547, 0.708, 7.464], [6.676, 10.772, 4.293], [1.824, 2.858, 9.296], [5.393, 2.787, 6.055], [8.993, 2.125, 4.334], [2.144, 7.74, 8.029], [1.976, 1.932, 5.115]], "O": [[2.522, 1.226, 3.104], [4.174, 1.976, 0.765], [1.12, 3.255, 6.749], [9.059, 7.594, 10.248], [2.233, 10.812, 0.865], [6.212, 5.325, 9.641], [6.786, 0.057, 9.586], [8.86, 9.808, 8.107], [6.532, 8.234, 9.752], [2.801, 0.804, 9.306], [0.214, 1.295, 8.537], [3.29, 5.943, 7.477], [8.622, 9.276, 1.037], [6.702, 8.885, 3.275], [8.6, 5.124, 10.456], [0.406, 8.882, 0.214], [2.877, 7.939, 0.799], [10.923, 4.089, 8.964], [5.619, 0.923, 2.894], [0.151, 5.706, 4.229], [9.246, 6.794, 7.417], [4.951, 7.099, 3.432], [0.896, 7.146, 6.374], [3.871, 9.513, 3.184], [8.586, 4.468, 7.995], [8.839, 2.014, 8.678], [3.442, 8.86, 6.417], [6.032, 4.669, 6.897], [1.525, 8.402, 4.045], [6.161, 3.061, 10.88], [6.918, 5.277, 4.458], [4.014, 6.42, 9.969], [5.837, 7.397, 1.11], [10.252, 8.402, 2.729], [1.058, 9.707, 8.397], [3.802, 1.415, 6.309], [8.963, 2.706, 0.024], [0.087, 1.924, 3.947], [9.589, 1.198, 6.384], [3.3, 6.181, 4.965], [10.905, 10.879, 2.101], [8.183, 6.312, 1.764], [3.645, 9.119, 9.007], [0.626, 1.748, 10.951], [8.575, 0.079, 3.539], [7.03, 1.619, 5.472], [8.548, 7.221, 4.907], [0.273, 3.645, 1.994], [9.858, 10.914, 10.295], [6.907, 9.941, 6.255], [2.305, 5.699, 2.237], [4.971, 4.726, 1.636], [9.985, 9.226, 5.82], [4.899, 3.464, 4.037], [8.11, 3.222, 2.692], [2.376, 4.44, 10.822], [6.631, 7.138, 6.956], [1.381, 0.094, 6.085], [10.841, 6.276, 0.911], [6.295, 2.289, 8.179], [4.975, 9.848, 0.91], [9.252, 3.894, 5.676], [3.966, 3.3, 9.113], [2.237, 3.98, 4.179], [0.869, 6.64, 9.38]]}}, "structure_relaxed_by_dft": {"cubic_cell_side_angstrom": 10.946, "positions_angstrom": {"Al": [[5.361, 8.764, 2.317], [9.989, 1.769, 9.967], [9.219, 9.989, 2.511], [1.231, 4.66, 3.074], [9.757, 7.786, 0.912]], "Hf": [[0.989, 10.669, 10.143], [0.838, 1.576, 2.064], [4.163, 5.138, 3.39], [8.191, 8.442, 6.547], [7.065, 6.552, 10.777], [9.858, 5.877, 9.054], [4.319, 4.219, 10.736], [10.693, 10.618, 6.987], [5.256, 6.173, 8.017], [4.334, 8.246, 10.61], [1.79, 6.161, 0.235], [8.309, 9.734, 10.017], [10.054, 3.039, 7.292], [7.842, 5.395, 6.152], [7.182, 6.892, 3.3], [10.785, 7.557, 4.658], [3.932, 0.523, 1.911], [3.483, 8.17, 4.606], [7.532, 3.379, 9.522]], "Lu": [[1.251, 9.157, 1.978], [6.232, 2.97, 2.21], [4.95, 1.339, 9.745], [3.008, 10.645, 7.378], [9.436, 4.381, 1.345], [1.86, 5.233, 5.992], [7.513, 0.663, 7.412], [6.446, 10.777, 4.291], [1.821, 2.82, 9.156], [5.337, 2.828, 6.117], [8.966, 2.114, 4.327], [2.079, 7.701, 8.027], [1.963, 1.939, 5.112]], "O": [[2.516, 1.216, 3.143], [3.955, 2.12, 0.74], [1.141, 3.292, 6.794], [8.8, 7.578, 10.147], [2.124, 10.814, 0.949], [6.057, 5.087, 9.64], [6.745, 10.817, 9.517], [8.881, 9.741, 8.011], [6.023, 7.664, 9.409], [2.769, 0.74, 9.287], [0.204, 1.278, 8.457], [3.332, 5.965, 7.534], [8.526, 9.278, 1.035], [6.908, 8.908, 3.243], [8.487, 5.089, 10.41], [0.203, 8.874, 0.148], [2.7, 7.912, 0.886], [10.771, 3.994, 9.017], [5.721, 0.983, 2.644], [0.29, 5.678, 4.136], [9.197, 6.778, 7.385], [5.0, 7.214, 3.342], [0.9, 7.109, 6.33], [4.298, 9.731, 3.469], [8.516, 4.465, 7.962], [8.778, 2.009, 8.63], [3.461, 8.773, 6.429], [6.035, 4.693, 6.922], [1.62, 8.361, 3.958], [6.14, 2.849, 10.891], [6.756, 5.332, 4.388], [3.803, 6.262, 10.207], [5.908, 7.584, 1.071], [10.134, 8.368, 2.738], [0.992, 9.659, 8.32], [3.786, 1.392, 6.306], [8.91, 2.712, 0.045], [0.114, 1.967, 3.938], [9.522, 1.211, 6.342], [3.456, 6.212, 4.955], [10.708, 10.87, 2.13], [8.268, 6.431, 1.672], [3.471, 9.066, 9.085], [0.627, 1.742, 10.876], [8.426, 0.136, 3.586], [6.943, 1.645, 5.466], [8.592, 7.109, 4.842], [0.398, 3.615, 1.957], [9.805, 0.021, 10.237], [6.862, 9.88, 6.215], [2.491, 5.526, 2.179], [5.228, 4.838, 1.606], [9.971, 9.184, 5.692], [4.954, 3.418, 4.002], [8.225, 3.349, 2.737], [2.267, 4.265, 10.754], [6.64, 7.111, 6.805], [1.385, 0.058, 6.005], [10.775, 6.247, 0.866], [6.238, 2.209, 8.182], [4.796, 9.845, 0.916], [9.218, 3.914, 5.64], [3.969, 3.206, 9.052], [2.375, 3.967, 4.24], [0.832, 6.537, 9.332]]}}, "run_times": ["melt and quench on the learned potential PET-MAD-S 1.6 (with VASP's single points, to correct its pressure), 5 runs (102 atoms): 9,421 to 22,296 s each on 4 vCPUs (AMD EPYC).", "r²SCAN+rVV10 relaxation in VASP, 6 runs (97 to 102 atoms): 1,246 to 6,004 s each on 16 vCPUs (AMD EPYC, Intel Xeon).", "r²SCAN response to a field in VASP, 4 runs (97 to 102 atoms): 1,872 to 3,691 s each on 16 vCPUs (AMD EPYC, Intel Xeon).", "r²SCAN+rVV10 force constants in VASP, 4 runs (97 to 102 atoms): 926 to 1,792 s each on 16 vCPUs (AMD EPYC, Intel Xeon).", "r²SCAN+rVV10 elastic constants in VASP, 6 runs (97 to 102 atoms): 1,351 to 2,890 s each on 16 vCPUs (AMD EPYC, Intel Xeon).", "HSE06 levels in VASP, 4 runs (97 to 102 atoms): 442 to 764 s each on 16 vCPUs (AMD EPYC).", "r²SCAN optical spectrum in VASP, 4 runs (97 to 102 atoms): 1,281 to 2,428 s each on 16 vCPUs (AMD EPYC, Intel Xeon).", "melt and quench on the learned potential PET-MAD-S 1.6 (97 atoms): 11,034 s on 4 vCPUs (AMD EPYC)."]}